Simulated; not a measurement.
{"formula": "Cu3VSe4", "space_group": "P-43m", "property": "point defect", "of": {"defect": "V on Cu's site"}, "method": {"name": "r²SCAN supercell at one k-point, searched from several starting structures in PBEsol, corrected for its size, and set against HSE06's band edges", "program": "VASP 6.6.1, with our DFT code for the band edges and the permittivity, and pydefect 0.10.1 for the correction", "known_error": "This sort of defect wasn't checked systematically, but donors' levels deeper than 0.1 eV were 0.4 eV from measured ones on average, and anion vacancies' 0.6 eV; formation energies were 0.5 eV off for Schottky and Frenkel pairs, nearly all in halides, and a like calculation of neutral oxygen vacancies was 0.8 eV off."}, "notes": ["The remaining notes are on the crystal's structure and ground state.", "r²SCAN puts Cu's and Ag's filled d levels too high, so such a compound's gap is typically 0.6 to 1.1 eV too narrow, and can close."], "caution": "Some of these results are doubtful; see the notes after them.", "values": {"host_band_gap_eV": 1.73, "stable_charges": [1, 0, -1], "further_charges_may_be_stable": true, "transition_levels": [{"charges": "+1/0", "above_valence_band_eV": 0.7, "below_conduction_band_eV": 1.03}, {"charges": "0/-1", "above_valence_band_eV": 1.4, "below_conduction_band_eV": 0.34}], "formation_energy_with_fermi_level_at_valence_band_top_eV": {"+2": 0.95, "+1": 0.52, "0": 1.22, "-1": 2.62}, "formation_energy_with_fermi_level_in_mid_gap_eV": 1.22, "growth_for_these_energies": {"favours_the_defect": "most", "chemical_potentials_from_elements_at_0_K_eV": {"V": -1.36, "Cu": 0.0}, "in_equilibrium_with": ["elemental Cu", "solid V₃Se₄ from the Materials Project"]}, "opposite_growth": {"chemical_potentials_from_elements_at_0_K_eV": {"V": -3.12, "Cu": -0.14}, "in_equilibrium_with": ["solid CuSe from our own calculations"], "adds_to_formation_energy_eV": 1.62}, "unpaired_electrons": {"+1": 3, "0": 2, "-1": null}, "capture_of_a_carrier": {"charge_before": 1, "captures": "electron", "zero_phonon_line_eV": 1.03, "relaxation_energy_eV": 0.08, "mean_phonon_energy_meV": null, "huang_rhys_factor": null, "classical_barrier_to_nonradiative_capture_eV": null, "emission_peak_if_radiative_eV": 0.95, "emission_width_at_300_K_eV": 0.15}}, "structure": {"cell": {"a": 5.582}, "sites": [["Cu", "3c", 0, 0.5, 0.5], ["V", "1b", 0.5, 0.5, 0.5], ["Se", "4e", 0.2573, 0.2573, 0.2573]], "relaxed_in": "r²SCAN", "starting_structure": "a calculated one from the Materials Project"}, "ground_state": {"method": "r²SCAN", "program": "our DFT code", "energy_above_hull_meV_per_atom": 0, "magnetic_order": "none"}, "notes_on_the_results": {"notes": ["Charges from +4 to −2 were calculated, in a supercell of 48 atoms whose images lie 9.7 Å apart. There, at one mean-value k-point, away from Γ, VASP relaxed 34 defect structures with PBEsol, and then, with r²SCAN, the best at each charge that the defect held. A relaxation stops, often at its first step in the second functional, once it is predicted to gain under 4 meV more in the first or 8 meV in the second, and that gain is counted. One that runs out of steps may have up to 50 meV left. The size correction (after Kumagai and Oba) uses a static permittivity of 8.1.", "Aligned by the mean electrostatic potential, HSE06's valence-band top lies 0.46 eV below r²SCAN's, and its conduction-band bottom 0.27 eV above r²SCAN's, whose gap is 0.99 eV with the supercell's settings. Unless it is said below, a deep level stays put while those edges move, so its depth changes by that edge's shift.", "At a charge of +1, with three unpaired electrons and 51% of the atoms' spin on one V, it has 4 Se at 2.43 Å and 2 V at 2.93 Å, where Cu had 4 Se at 2.39 Å and 2 V at 2.79 Å. At a charge of 0, with two unpaired electrons and 72% of the atoms' spin on two V, it has 4 Se at 2.42 to 2.45 Å and 2 V at 2.75 to 2.95 Å, where Cu had 4 Se at 2.39 Å and 2 V at 2.79 Å. At a charge of −1, with one unpaired electron and 55% of the atoms' spin on one V, it has 4 Se at 2.43 Å and 2 V at 2.84 Å, where Cu had 4 Se at 2.39 Å and 2 V at 2.79 Å.", "At a charge of +1 the defect can capture an electron from the conduction-band bottom, which frees 1.03 eV. The atoms then move, by 2.2 amu^½ Å in mass-weighted distance, and give 0.08 eV to phonons, so the emission peaks at 0.95 eV. They relax too little within the cell for the phonons' energy to be told from noise, but by a classical estimate the band is 0.15 eV wide at half its height at 300 K. As it came, that energy is 24 meV, for a Huang–Rhys factor of 3.2, which is only for information. The two states' parabolas cross 3.0 eV up, which is the classical barrier to capture without light. Any error in HSE06's gap passes into these energies. This isn't the light of a transition within V's own d or f shells, which wasn't calculated. With so little relaxation the barrier can't be told from noise either. In our tests in GaN, this method's emission peaks were 0.15 to 0.9 eV too low.", "Where V has a partly filled d or f shell, its levels are less sure, since r²SCAN misplaces such a shell. The spin isn't settled, since with three unpaired electrons the charge of −1 lies only about 0.07 eV higher than with one. At a charge of −2 a state with two unpaired electrons lay lowest in PBEsol, but had some of its charge in a band. So the one that was kept, with no unpaired electrons, may be an excited state, and that charge more stable than it seems.", "With the Fermi level at the valence-band top, the formation energy is 5.36 eV at a charge of −2. By these runs that charge is never stable, and in a larger cell the defect may not keep it.", "At a charge of +2, where it isn't stable, the last carriers may be the band's own, which only so small a cell holds near the defect. Only the nearest neighbours are listed, so longer bonds may be left out."]}, "run_times": {"this_property": ["Our DFT code, r²SCAN single point (8 atoms, 54 k-points): 7 s on 4 vCPUs (AMD EPYC).", "Our DFT code, HSE06 single point with band energies (8 atoms, 5×5×5 k-mesh, bands at 4 k-points): 63 s on 16 vCPUs (AMD EPYC).", "Our DFT code, r²SCAN single point with band energies (8 atoms, 108 k-points, bands at 4 k-points): 13 s on 4 vCPUs (Intel Xeon).", "Our DFT code, r²SCAN DFPT Γ-point phonons, permittivity and Born charges with their ground state (8 atoms, 128 k-points, further k-points of its own for the field's response): 59 s on 4 vCPUs (AMD EPYC 9R45).", "pydefect, finite-size charge corrections, 38 runs: 1 to 4 s each on 4 vCPUs, summing to 87 s.", "Its runs, timed or not, include those on the perfect crystal, and any on an element, but not those behind its hull of competing phases."]}}